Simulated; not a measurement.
{"formula": "NaAlSi2O6", "space_group": "C2/c", "property": "Bader charges", "method": {"name": "r²SCAN, with Bader's analysis of the density", "program": "our DFT code", "known_error": "In our tests on over 100 crystals, our DFT code's and VASP's mean charges of an element differed by 0.01 e in the median, and by about 0.3 e at most, in perchlorates, where our DFT code's match a calculation with all the electrons."}, "notes": ["A Bader charge is not an oxidation state: in a salt it's usually smaller, and in an alloy it also counts how the atoms share the space.", "Our own script averages the atoms' charges, and gives any maximum of the density on a bond between two like atoms of a non-metal or metalloid to those atoms.", "The remaining notes are on the crystal's structure and ground state.", "The gap in r²SCAN is typically 20 to 30% too narrow, by our tests."], "caution": "The crystal's structure or ground state is in some doubt; see the notes after the results.", "values": {"mean_charges_e": {"Na": 0.89, "Al": 2.61, "Si": 3.34, "O": -1.69}, "mean_basin_volumes_Å3": {"Na": 7.6, "Al": 3.3, "Si": 2.7, "O": 14.1}}, "structure": {"cell": {"a": 9.431, "b": 8.562, "c": 5.228, "beta": 107.63}, "sites": [["Na", "4e", 0, 0.1995, 0.25], ["Al", "4e", 0, 0.5936, 0.25], ["Si", "8f", 0.2093, 0.0936, 0.7716], ["O", "8f", 0.1092, 0.4237, 0.1284], ["O", "8f", 0.1385, 0.2635, 0.7055], ["O", "8f", 0.1463, 0.0075, 0.9935]], "relaxed_in": "r²SCAN", "starting_structure": "a measured one from the Crystallography Open Database"}, "ground_state": {"method": "r²SCAN", "program": "our DFT code", "energy_above_hull_meV_per_atom": 0, "magnetic_order": "none"}, "notes_on_the_results": {"notes": ["The remaining notes are on the crystal's structure and ground state.", "Learned potentials relaxed some other structures of this formula and put them higher, and DFT didn't calculate them, so one may still be lower."]}, "run_times": {"this_property": ["Our DFT code, r²SCAN single point with Bader charges (20 atoms, 196 k-points): 10 s on 16 vCPUs (AMD EPYC)."]}}